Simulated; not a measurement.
{"formula": "K2NaPu3O12", "space_group": "R-3m", "property": "Bader charges", "method": {"name": "r²SCAN+U (U = 1 eV on Pu), with Bader's analysis of the density", "program": "our DFT code", "known_error": "In our tests on over 100 crystals, our DFT code's and VASP's mean charges of an element differed by 0.01 e in the median, and by about 0.3 e at most, in perchlorates, where our DFT code's match a calculation with all the electrons."}, "notes": ["Sites are numbered by element in the order of the structure's list, and are given only where an element's atoms differ by 0.05 e or more.", "A Bader charge is not an oxidation state: in a salt it's usually smaller, and in an alloy it also counts how the atoms share the space.", "Our own script averages the atoms' charges, and gives any maximum of the density on a bond between two like atoms of a non-metal or metalloid to those atoms.", "The values leave out spin–orbit coupling.", "The remaining notes are on the crystal's structure and ground state.", "With spin–orbit coupling a gap in r²SCAN+U is usually too narrow, so it needn't be nearer the real one than the gap without.", "r²SCAN+U can choose the wrong magnetic order, or give one to a crystal that really has none."], "caution": "The crystal's structure or ground state is in some doubt; see the notes after the results.", "values": {"mean_charges_e": {"K": 0.91, "Na": 0.92, "Pu": 2.8, "O": -0.93}, "charges_of_unlike_sites_e": {"O1": -1.02, "O2": -0.83}, "mean_basin_volumes_Å3": {"K": 21.5, "Na": 9.8, "Pu": 13.2, "O": 16.4}}, "structure": {"cell": {"a": 7.889, "c": 16.263}, "sites": [["K", "6c", 0, 0, 0.3945], ["Na", "3a", 0, 0, 0], ["Pu", "9d", 0.5, 0, 0.5], ["O", "18h", 0.129, 0.871, 0.1411], ["O", "18h", 0.1364, 0.8636, 0.7265]], "relaxed_in": "r²SCAN+U (U = 1 eV on Pu)", "starting_structure": "a calculated one from the Alexandria database"}, "ground_state": {"method": "r²SCAN+U", "program": "our DFT code", "energy_above_hull_meV_per_atom": 104, "magnetic_order": "ferrimagnetic", "kind_of_order_is_decided_in_this_method": false}, "notes_on_the_results": {"notes": ["The remaining notes are on the crystal's structure and ground state.", "The ground state's moments on plutonium are the spins alone, without the orbital moments that spin–orbit coupling brings. The real moments on plutonium, and their order, may be quite different, or they may vanish.", "The magnetic order is undecided, since the lowest states are too close to rank with confidence."]}, "run_times": {"this_property": ["Our DFT code, r²SCAN+U single point with Bader charges (18 atoms, 196 k-points, spin-polarised): 75 s on 16 vCPUs (Intel Xeon)."]}}